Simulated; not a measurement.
{"formula": "LiMnFeF6", "space_group": "P321", "property": "barrier to an ion's migration", "of": {"ion": "Li", "charge": 1, "mechanism": "interstitial", "path": "the easiest"}, "method": {"name": "r²SCAN+U (U = 1.7 eV on Mn and 2.5 eV on Fe) in a supercell, on paths from nudged elastic bands in the learned potential PET-OMat", "program": "The DFT code, with UPET 0.3.1 and ASE 3.30 for the paths", "known_error": "For insulators' own interstitials we have compared only four barriers with measurements, and plain r²SCAN was 0.2 to 0.4 eV too low for F in three fluorites, and 0.06 for Ag in AgBr; none of those tests was on a magnet."}, "notes": ["The barrier is the least energy, above the lowest form of one isolated interstitial, at which the hops that were found join into an endless path. The energy to make the interstitial, its binding to other defects, and zero-point motion are left out.", "The supercell has 54 atoms and repeats every 8.7 Å, with the crystal's lattice held. The interstitial is made by adding Li⁺, against a uniform background charge, so no polaron goes with it.", "The potential's own figures, the hops' lengths and the size corrections come from structures that the learned potential PET-OMat relaxed and DFT didn't. The potential was trained on PBE, and has no notion of charge.", "Each energy has its own size correction, for the strain between the defect and its periodic copies, which the potential finds in a cell of 324 atoms.", "To the potential this lattice is squeezed, with a mean pressure of 3.6 GPa, which can shift its own values. PET-OMat learned the oxides and fluorides of Fe and Mn with a Hubbard U. PET-OMat takes no spins as input, and learned mostly from parallel ones.", "The search follows a limited number of forms and hops, and can miss a lower path.", "Fixed settings of the search for hops, unless a run says otherwise: BFGS relaxes the defect's forms to 0.015 eV/Å or for 150 steps, whichever comes first. Each hop is first relaxed halfway along, in up to 5 of the roomiest ways past the atoms in between. Only hops that may bear on a barrier, and a few more, get a band, by one of those ways. Another way gets one only if its middle lies below that band's top, so a lower way can be missed. A band starts with 5 to 9 images between its ends, and has springs of 1 eV/Å² and the improved tangent. FIRE moves it to 0.3 eV/Å or for 25 steps, and then, with its top image climbing and looser limits for the others, to 0.04 eV/Å or for 80 steps. A band that passes a resting place is split there. A top image that hasn't settled is then moved on its own, by BFGS. A hop is given up if its ends relax to other places, if over 0.12 eV/Å is left on its top image, or if an atom jumps over 2.2 Å between images. In a larger cell BFGS relaxes each form and saddle to 0.01 eV/Å or for 110 steps, with a saddle kept from moving along its unstable mode, or along its band if none is found. It counts as lost there if its fastest atom's distance to one of its 4 nearest neighbours changes by over 0.3 Å. Any band still running 120 minutes into the search is stopped, and so is any relaxation at 180 minutes.", "Fixed settings of the denser bands in PET-OMat: up to 12 hops that still have no saddle, and may decide the easiest path or the barrier that was asked for, get such bands from two starts, and keep the lower. Those have 7 to 35 images between their ends, whatever number the run has set, and springs of 5 eV/Å². FIRE moves them whole for up to 250 steps, and only then do their top images climb, by BFGS. They are given up 220 minutes into the search, and in this potential the search's other two limits on time are 180 minutes longer than usual.", "Fixed settings of DFT's correction of a hop: it takes up to 10 quasi-Newton steps, which start from the potential's force constants and move no atom over 0.2 Å. They end once the next is predicted to change the energy by under 0.02 eV, or 0.06 after the last that is allowed, and that change is added. A saddle whose first forces reach 0.15 eV/Å (rms) is also tested by a step off it, if any step is left.", "The remaining notes are on the crystal's structure and ground state.", "In our tests on five chlorides and bromides, the gap in r²SCAN with a U was up to 1.5 eV too narrow. We have tested no fluoride, whose gap may be several eV too narrow.", "r²SCAN+U can choose the wrong magnetic order, or give one to a crystal that really has none."], "caution": "The crystal's structure or ground state is in some doubt; see the notes after the results.", "structure": {"cell": {"a": 8.715, "c": 4.721}, "sites": [["Li", "3e", 0.2959, 0, 0], ["Mn", "3f", 0.6367, 0, 0.5], ["Fe", "1b", 0, 0, 0.5], ["Fe", "2d", "1/3", "2/3", 0.9997], ["F", "6g", 0.0993, 0.8849, 0.7271], ["F", "6g", 0.1213, 0.5415, 0.7697], ["F", "6g", 0.2213, 0.7689, 0.2265]], "relaxed_in": "r²SCAN+U (U = 1.7 eV on Mn and 2.5 eV on Fe)", "starting_structure": "a calculated one from the Materials Project"}, "values": {"barrier_eV": 0.22, "path_crosses_the_crystal": "along c", "hops_calculated_in_DFT": [{"between": "form A and form A", "atoms_move_in_step": false, "atoms_move_by_Å": [2.39, 2.39], "saddle_above_the_lowest_form_eV": 0.22}], "neighbours_of_the_ion_that_moves_farthest": {"at_the_limiting_saddle": "3 F at 1.78 to 1.81 Å", "nearest_other_atom_there": "F at 2.36 Å", "nearest_F_there_had_they_not_moved": "1.67 to 1.79 Å", "nearest_F_when_it_is_on_its_lattice_site": "6 at 1.97 to 2.15 Å"}, "size_correction_in_the_barrier_eV": -0.08, "by_the_learned_potential_alone": {"barrier_eV": 0.27, "energies_along_the_limiting_hop_without_size_correction_eV": [0.0, 0.17, 0.36, 0.32, 0.29, 0.32, 0.35, 0.17, 0.0], "limiting_hop_bows_by_Å": 0.1}}, "ground_state": {"method": "r²SCAN+U", "program": "dft", "energy_above_hull_meV_per_atom": 12, "magnetic_order": "ferrimagnetic"}, "notes_on_the_results": {"notes": ["As the potential relaxes it, without DFT, the interstitial can rest in several forms. Form A is at (0.00, 0.34, 0.50), with 6 F at 1.94 to 2.04 Å, 3 Mn at 2.79 to 3.15 Å, 1 Fe at 2.90 Å and 2 Li at 2.64 Å. Form B, which is 0.32 eV higher, is at (0.00, 0.00, 0.00), with 6 F at 1.98 Å, 2 Fe at 2.58 Å and 3 Li at 2.73 Å. Form C, which is 0.35 eV higher, is at (0.31, 0.31, 0.00), with 6 F at 1.89 to 2.14 Å, 2 Mn at 2.66 Å and 2 Li at 2.78 Å. Form D, which is 0.63 eV higher, is at (0.33, 0.67, 0.50), with 6 F at 1.97 Å and 2 Fe at 2.52 to 2.55 Å.", "In the potential, and before any correction for the cell's size, the limiting hop has a resting place on the way, 0.07 eV below the saddle.", "The supercell's net moment is 0.0 μB with the interstitial at rest, and 0.0 at the saddle. Each was started from one pattern of spins, and other states of the spins or orbitals, which weren't searched, could shift the barrier.", "On the potential's interstitial and saddle, r²SCAN+U found forces of 0.14 eV/Å (rms). Relaxing them in r²SCAN+U moved atoms by up to 0.05 Å. That took 1 step for the interstitial and 4 steps for the saddle.", "Of 27 candidate hops, the potential has a finished band for 19. The search dropped 2 of the 27 beforehand, for lying over about 5 eV halfway or for sliding to another resting place. With no correction for the cell's size, it has the limiting hop's top at 0.36 eV. The lowest hops that this calculation left to the potential are one from form A to form B, of 3.77 Å, with its top at 0.70 eV; one from form A to form B, in which 2 atoms move, but not in step, by 2.58 and 2.39 Å, at 0.71 eV; one from form B to form C, of 2.69 Å along a, at 0.73 eV. Those with no finished band include one from form C to form D, in which 2 atoms move, by 3.90 and 2.63 Å, whose roughly relaxed middle lies at 0.46 eV (though its saddle is probably over 0.58).", "No barrier is given for all three directions, since DFT didn't settle the saddle in 10 steps from the learned potential's structure.", "In the supercell the potential has 0.36 eV for the saddle that limits its own easiest path, and on the same structures, with no atom moved, a second potential, MACE-MPA-0, has 0.41 eV.", "The remaining notes are on the crystal's structure and ground state.", "The crystal lies 12 meV per atom above another structure of this formula, one from the Materials Project in space group P321 too but with its atoms arranged differently."]}, "run_times": {"this_property": ["The learned potential PET-OMat, relaxations and nudged elastic bands for an interstitial's hops, then single points of the smaller cell in MACE-MPA-0 (55 atoms, at least 19 paths, minima and saddles relaxed again with 325 atoms): 36 min on 16 vCPUs (Intel Xeon).", "The learned potential PET-OMat, finite-difference Hessian to precondition DFT's steps, 2 runs (55 atoms): 26 to 27 s each on 4 vCPUs (Intel Xeon).", "r²SCAN+U single point, 8 runs (55 atoms, 1 k-point, spin-polarised, charged cell): 25 to 35 s each on 4 vCPUs (Intel Xeon), summing to 3.8 min.", "Together these used 9.9 vCPU-hours."]}}